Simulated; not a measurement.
{"formula": "CrFeCoGe", "space_group": "Imm2", "property": "Bader charges", "method": {"name": "r²SCAN, with Bader's analysis of the density", "program": "our DFT code", "known_error": "In our tests on over 100 crystals, our DFT code's and VASP's mean charges of an element differed by 0.01 e in the median, and by about 0.3 e at most, in perchlorates, where our DFT code's match a calculation with all the electrons."}, "notes": ["A Bader charge is not an oxidation state: in a salt it's usually smaller, and in an alloy it also counts how the atoms share the space.", "Our own script averages the atoms' charges, and gives any maximum of the density on a bond between two like atoms of a non-metal or metalloid to those atoms.", "Electrons between the atoms, as in an electride, count as an atom's unless the density has a maximum there.", "The remaining notes are on the crystal's structure and ground state.", "r²SCAN puts the magnetic metals Cr, Fe and Co too low in energy beside many of their compounds, so one that has been made can seem unstable, most of all where that element is among its competing phases.", "r²SCAN can give a metal moments that are too large, or that the real one lacks, and can choose the wrong order."], "caution": "The crystal's structure or ground state is in some doubt; see the notes after the results.", "values": {"mean_charges_e": {"Cr": 0.72, "Fe": -0.17, "Co": -0.3, "Ge": -0.26}, "mean_basin_volumes_Å3": {"Cr": 9.9, "Fe": 11.6, "Co": 11.8, "Ge": 13.8}}, "structure": {"cell": {"a": 3.927, "b": 3.932, "c": 6.11}, "sites": [["Cr", "2a", 0, 0, 0], ["Fe", "2b", 0, 0.5, 0.2629], ["Co", "2b", 0, 0.5, 0.7515], ["Ge", "2a", 0, 0, 0.5062]], "relaxed_in": "r²SCAN", "starting_structure": "a calculated one from the Materials Cloud three-dimensional crystals database, as copied in the data set Massive Atomic Diversity"}, "ground_state": {"method": "r²SCAN", "program": "our DFT code", "energy_above_hull_meV_per_atom": 166, "magnetic_order": "antiferromagnetic"}, "notes_on_the_results": {"notes": ["The remaining notes are on the crystal's structure and ground state.", "The crystal's relaxation began in space group F-43m with 4 atoms in the primitive cell, and didn't keep that symmetry.", "Against the structure on which the magnetic orders were first compared, the lowest one's relaxation strains the crystal by up to 7.4% and shifts atoms by up to 0.04 Å."]}, "run_times": {"this_property": ["Our DFT code, r²SCAN single point with Bader charges (8 atoms, 2,916 k-points, spin-polarised): 2.9 min on 16 vCPUs (AMD EPYC)."]}}